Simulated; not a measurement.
{"formula": "PdSe2", "space_group": "Pbca", "property": "relaxed structure and ground state", "method": {"name": "RPBE", "program": "dft", "in_general": "The crystal is relaxed with density functional theory in a plane-wave PAW code, using RPBE, a GGA functional, with spin. DFT starts from a learned potential's guess (PET-MAD or PET-OMat) where that lies near the starting structure, and from the starting structure too where the guess goes far. A few collinear magnetic orders are tried wherever a moment survives, and the relaxation keeps the starting symmetry unless such an order lowers it. All this is at 0 K, for perfectly ordered crystals, without zero-point energy, spin–orbit coupling, a Hubbard U or long-range dispersion forces."}, "caution": "Some of these results are doubtful; see the notes after them.", "structure": {"cell": {"a": 5.806, "b": 5.97, "c": 12.588}, "sites": [["Pd", "4a", 0, 0, 0], ["Se", "8c", 0.1107, 0.1196, 0.4411]], "relaxed_in": "RPBE", "starting_structure": "a measured one from the Crystallography Open Database", "before_relaxation": {"space_group": "Pbca", "cell": {"a": 5.72, "b": 5.8, "c": 7.67}, "sites": [["Pd", "4a", 0, 0, 0], ["Se", "8c", 0.11, 0.12, 0.41]]}}, "values": {"volume_Å3_per_atom": 36.36, "density_g_per_cm3": 4.02, "formation_energy_eV_per_atom": -0.274, "band_gap_eV": 1.22, "least_direct_gap_eV": 1.41, "magnetic_order": "none"}, "measured": ["The calculation began from the structure of COD 1539273 (Naturwissenschaften 44, 229, 1957)."], "notes_on_the_results": {"notes": ["Relaxed PdSe₂: space group Pbca, 12 atoms in the primitive cell, 36.36 Å³ per atom, 4.02 g/cm³", "Neighbours: Pd has 4 Se (2 at 2.47 and 2 at 2.48 Å) [PdSe₄ square, angles 86 to 94°]. Se has 1 Se at 2.43 Å and 2 Pd at 2.47 and 2.48 Å.", "The strongest bonds, judged by their lengths, form layers, and the shortest contact between those is Se–Se at 5.62 Å.", "DFT ends in this structure from a learned potential's guess, which lay near the starting structure.", "Formation energy: −0.274 eV per atom, from fcc Pd (space group Fm-3m, ferromagnetic in RPBE, unlike the real metal) and trigonal Se (space group P3_121).", "Magnetism: no moments survive from a start with parallel spins.", "Band gap (RPBE): 1.22 eV, indirect, from a point near k = (0.34, 0, 0) to a point near k = (0.31, 0.43, 0). The least direct gap is 1.41 eV, at a point near k = (0.34, 0, 0). Here k is in the reciprocal axes of the conventional cell."], "on_the_method": {"caveats": ["Its layers, chains or molecules are all but unbound in this functional, so its volume probably depends on where the relaxation stopped."]}}, "run_times": {"this_calculation": ["RPBE single point (12 atoms, 36 k-points, spin-polarised): 12 s on 4 vCPUs (AMD EPYC).", "RPBE relaxation, 2 runs (12 atoms): 41 s (48 k-points, 2 steps) and 4.2 min (72 k-points, 26 steps) on 4 vCPUs.", "RPBE relaxation (12 atoms, 100 k-points, 2 steps): 8 s on 16 vCPUs (AMD EPYC).", "RPBE single point with band energies, 3 runs (12 atoms, 24 k-points): from 10 s (bands at 10 k-points) to 26 s (bands at 58 k-points) on 4 vCPUs (AMD EPYC), summing to 48 s.", "Together these used 26 vCPU-minutes."]}}